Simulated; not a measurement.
{"what": "the P 2p, O 1s and Si 2p XPS lines at a defect", "defect": "a dangling bond on Si, backed by two O and one Si", "passivant": "P in place of the Si", "place": "1.4 Å into the amorphous SiO₂ from interface 1, Si(110) under SiO₂", "stack": "SiO₂ on Si(110)", "series": ["XPS lines: one dangling bond's passivants (at H123, a dangling bond on Si, backed by two O and one Si) in a stack of SiO₂ on Si(110), by the passivant", "XPS lines: P in place of the Si on the dangling bonds in a stack of SiO₂ on Si(110)", "XPS lines: P in place of the X (X is the site's own atom), at the dangling bond that H123 leaves in a stack of SiO₂ on Si(110), and in stacks of the same bonding, by the channel's share of Ge"], "model": "The clean cell has 231 atoms and is 10.9 × 11.5 Å in the plane. It repeats 19 Å of Si and 12 Å of amorphous SiO₂, with no vacuum. In the plane the Si has r²SCAN's lattice constant (a = 5.444 Å). The film is one small, fully bonded network of about 2.3 g/cm³, which stands in for the glass. The channel's atoms with one, two and three bonds to O number 10, 1 and 0 at interface 1, and 10, 0 and 0 at interface 2. The cell is one of 48 networks that were annealed by switching bonds under a model of springs, with six H atoms on chosen sorts of site. The learned potential PET-MAD relaxed the lowest, and r²SCAN chose among eight for a low energy, a clean gap, a small field in the channel and a usual density. The cell was aged until 47 anneals and pushes with PET-MAD proposed nothing that r²SCAN put 0.01 eV lower. r²SCAN then relaxed its atoms and its period. A real interface has many local structures, and this is only one.", "method": "XPS binding energies by ΔSCF in VASP 6.6.1, with plane waves to 420 eV and PAW potentials, in the screened hybrid HSE06, the meta-GGA r²SCAN and the GGA PBEsol, each self-consistent. A binding energy is the total energy with one core electron taken from one atom, less the ground state's, with the atoms held. The valence electrons relax about the hole. The hole is spherical and has no spin, and the other core electrons are frozen, so there are no multiplets, spin–orbit splittings, satellites or widths. The structures were relaxed beforehand in our DFT code's HSE06. The runs have the one k-point (¼, ¼, ¼). The electron leaves the cell, and the hole's periodic images are removed by this study's own solution of Komsa and Pasquarello's model, with the layers' calculated optical permittivities. That leaves a lone hole at its nearest interface, with the thick layer on each side going on for ever, and with any layer of under 8.5 Å between them as it is. No layer has free carriers. The defect has the lowest form that a search found near its site, from starts that were built by rule or proposed by learned potentials. It's named as it was built, and its bonds show what it became. Only a few of the added and near atoms have a hole. Most near ones were picked for a bond to an added atom or for the largest change of their potential in our DFT code, so they aren't typical. Each charge has the spin that a search for lower electronic states found in our DFT code, and keeps it with the hole. Of the charges that stayed at the defect, those given are up to three that HSE06 has lowest as the Fermi level crosses the gap of Si, with the one at its top, and the neutral one of a bare O vacancy. None under −4 was tried, and those over +4 only for some impurities and added protons. The defect's own images are removed by that model too, with static permittivities, and its cell is lined up with the clean stack at the far atoms. The PAW files are H, O, P_GW and Si_GW. VASP's warning from BRMIX comes once, as a charged cell's run starts from neutral atoms' densities, and is harmless there. Where mixing didn't settle, a run went on by direct minimisation, and any error from FEXCP is that first try's.", "known_errors": "Against measurements, this study's HSE06 values (r²SCAN's at metals) were off on average by 0.32 eV (28.4%) in 55 shifts of atoms at interfaces or defects (with the right sign in 50 of the 51 of 0.3 eV or more), 0.33 eV (12.1%) in 16 shifts between layers (with the right sign in 16 of the 16 of 0.3 eV or more) and 0.42 eV (42% of a typical shift of 1 eV) in 38 lines counted from another element's or from a metal's Fermi level. Our marks are 25% with nine right signs in ten for each of the first two groups, and 0.5 eV for the third. By those, the first misses. Without GeO₂'s values, whose miss led us to change Ge's PAW file, the first group was 0.29 eV (26.6%) off, and the first misses. 49 more measured values have no calculated one. A measured peak's assignment to a bonding is itself often inferred, and some were measured on another shell, as Ga's and Ge's 3d. Of the shifts in the first two groups, O's 12 were 0.50 eV (32.1%) off; Si's 36 were 0.20 eV (10.8%) off. As a test of the frozen core, HSE06's shifts between gas molecules were set against all-electron ΔSCF in PySCF: P 2p was, on average over 2 shifts, 0.44 eV (8%) too large; O 1s was, on average over 15 shifts, 0.02 eV (1%) off; Si 2p was, on average over 5 shifts, 0.26 eV (12%) too large. In r²SCAN, a cell of twice the area moved six shifts in three clean stacks by up to 0.04 eV (4% of a shift of 1 eV), and a 4 × 4 mesh of k-points by up to 0.01. A shift between two layers includes this model's interface dipole. Its error can only be judged from the band offsets, which have the functional's own error too. In our DFT code's HSE06 its barrier for holes from Si into amorphous SiO₂, as a mean over its interfaces, is 0.91 eV (20%) under the median of 4 laboratories' measurements. Over this study's defects the size checks average 0.02, 0.03 and 0.07 eV at charges 0, ±1 and ±2 (about 9, 3 and 6% of the initial-state changes), though far-reaching forms have none. At ±3 and ±4, where few have one, the correction for the defect's images averages 0.4 eV (25%). No higher charge has one, so those are the least sure. ", "conventions": "A shift is positive where the binding energy is higher, and counts from a layer's mean line in the clean stack: O 1s from that of the amorphous SiO₂ and Si 2p from that of the Si. A mean line is that of the layer's regular inner atoms, with their mean initial state and the mean screening of up to three of them. A shift's initial-state part is that of the core's Kohn–Sham level in the ground state, and its final-state part is the rest, which comes from how the hole is screened. Each binding energy is calculated as a difference from the same line in a gas, and put on an absolute scale by the measured P 2p₃/₂ at 136.87 eV in PH₃ (as given in Perry, J. Am. Chem. Soc., 97, 4899, 1975, on an old scale that is probably about 0.2 eV low), O 1s at 539.9 eV in H₂O (as given in Huang, J. Chem. Theory Comput., 20, 7990, 2024) and Si 2p at 107.3 eV in SiH₄ (as given in Ozaki, arXiv:1607.05544, 2016). A shift uses no measured value. The valence edge of Si is its bulk's, at the layer's middle in the clean stack, in each functional's own bands, and a crystal's includes spin–orbit coupling. Its distance from this cell's last filled level is our DFT code's, with r²SCAN's for PBEsol. A measurement from the Fermi level is higher by that level's height over the edge. An IAO charge is an atom's charge in our DFT code's intrinsic atomic orbitals, in HSE06, without the hole. Atoms keep their numbers in the clean stack. A depth counts from the plane that divides two layers, which an interface's own atoms can lie on either side of. Both interfaces are Si(110) under SiO₂. Added atoms follow the last. A change is an atom's binding energy with the defect, less its own in the clean stack. Places in Å count from the defect's centre, with z across the layers.", "mean_lines_of_the_clean_stack": [{"line": "Si 2p", "layer": "Si", "inner_atoms": 72, "of_which_a_hole_counts_in_the_mean": 1, "shift_eV": "the zero", "Si 2p binding energy from the valence edge of Si, eV": {"HSE06": 99.14, "r²SCAN": 99.28, "PBEsol": 99.59}, "standard_deviation_of_their_initial_state_shifts_in_PBEsol_eV": 0.04, "slope_of_the_layer's_initial_state_shifts_along_z_in_PBEsol_eV_per_nm": 0.02, "part of the line that is screening by the other layers, in the continuum model, eV": 0.02}, {"line": "Si 2p", "layer": "amorphous SiO₂", "inner_atoms": 17, "of_which_a_hole_counts_in_the_mean": 3, "shift_eV": {"HSE06": 3.9, "r²SCAN": 4.02, "PBEsol": 3.65}, "Si 2p binding energy from the valence edge of Si, eV": {"HSE06": 103.04, "r²SCAN": 103.3, "PBEsol": 103.24}, "standard_deviation_of_their_initial_state_shifts_in_PBEsol_eV": 0.13, "slope_of_the_layer's_initial_state_shifts_along_z_in_PBEsol_eV_per_nm": 0.04, "part of the line that is screening by the other layers, in the continuum model, eV": -0.26}, {"line": "O 1s", "layer": "amorphous SiO₂", "inner_atoms": 34, "of_which_a_hole_counts_in_the_mean": 3, "shift_eV": "the zero", "O 1s binding energy from the valence edge of Si, eV": {"HSE06": 532.06, "r²SCAN": 532.38, "PBEsol": 532.55}, "standard_deviation_of_their_initial_state_shifts_in_PBEsol_eV": 0.11, "slope_of_the_layer's_initial_state_shifts_along_z_in_PBEsol_eV_per_nm": 0.04, "part of the line that is screening by the other layers, in the continuum model, eV": -0.22}], "the_same_atoms_in_the_clean_stack": [{"atom": "O228", "place": "1.8 Å into the amorphous SiO₂ from interface 1", "bonds_angstrom": {"Si154": 1.611, "Si122": 1.619}, "bond_angles_degrees": [150], "iao_charge": -0.92, "O 1s shift, eV": {"HSE06": -0.71, "r²SCAN": -0.7, "PBEsol": -0.7}, "parts_of_PBEsol's_shift_eV": {"initial_state": -0.09, "final_state": -0.61}}, {"atom": "Si113", "place": "0.9 Å into the Si from interface 1", "bonds_angstrom": {"Si122": 2.337, "Si117": 2.349, "Si118": 2.366, "Si105": 2.386}, "iao_charge": -0.22, "Si 2p shift, eV": {"HSE06": -0.2, "r²SCAN": -0.2, "PBEsol": -0.2}, "parts_of_PBEsol's_shift_eV": {"initial_state": -0.37, "final_state": 0.17}}], "with_the_defect": [{"charge": "0", "net_spin_moment_mu_B": 0, "Fermi levels at which our DFT code's HSE06 has it lowest of the charges that stayed at the defect, in eV over the valence edge of Si where that layer comes nearest, in a gap of 1.13 eV": [0.0, 1.13], "place": "1.5 Å into the amorphous SiO₂ from interface 1", "new_bonds_angstrom": {"Si113–P232": 2.34, "O189–P232": 1.62, "O228–P232": 1.61}, "atoms_with_a_hole": [{"atom": "P232", "which": "added", "place": "1.5 Å into the amorphous SiO₂ from interface 1", "bonds_angstrom": {"O228": 1.611, "O189": 1.617, "Si113": 2.344}, "bond_angles_degrees": [103, 105, 107], "iao_charge": 0.93, "P 2p₃/₂ binding energy from the valence edge of Si, eV": {"HSE06": 130.93, "r²SCAN": 131.12, "PBEsol": 131.19}}, {"atom": "O228", "which": "bonded to the added P", "place": "1.8 Å into the amorphous SiO₂ from interface 1", "bonds_angstrom": {"P232": 1.611, "Si154": 1.626}, "bond_angles_degrees": [153], "iao_charge": -0.87, "O 1s shift, eV": {"HSE06": -0.59, "r²SCAN": -0.57, "PBEsol": -0.56}, "parts_of_PBEsol's_shift_eV": {"initial_state": 0.41, "final_state": -0.97}, "change_eV": {"HSE06": 0.12, "r²SCAN": 0.14, "PBEsol": 0.14}, "parts_of_PBEsol's_change_eV": {"initial_state": 0.5, "final_state": -0.36}}, {"atom": "Si113", "which": "bonded to the added P", "place": "0.8 Å into the Si from interface 1", "bonds_angstrom": {"P232": 2.344, "Si117": 2.354, "Si118": 2.371, "Si105": 2.405}, "iao_charge": -0.14, "Si 2p shift, eV": {"HSE06": -0.13, "r²SCAN": -0.13, "PBEsol": -0.14}, "parts_of_PBEsol's_shift_eV": {"initial_state": -0.25, "final_state": 0.11}, "change_eV": {"HSE06": 0.07, "r²SCAN": 0.07, "PBEsol": 0.06}, "parts_of_PBEsol's_change_eV": {"initial_state": 0.12, "final_state": -0.06}}], "near_atoms_angstrom": {"P232": [0.0, 0.0, 0.0], "O228": [0.95, 1.26, 0.3], "O189": [0.94, -1.27, 0.35], "Si113": [-0.3, 0.03, -2.32], "Si157": [1.78, -2.55, -0.2], "Si154": [1.63, 2.69, -0.07], "O193": [-2.47, 2.18, -1.05], "O202": [-1.83, -1.8, 2.38], "Si118": [-1.59, 2.02, -2.43], "Si117": [-1.51, -1.98, -2.58], "O205": [-2.43, -2.43, -1.29], "O226": [2.99, -2.0, -1.09], "O186": [0.86, -3.54, -1.1], "O197": [0.72, 3.64, -1.01], "O227": [3.0, 2.34, -0.86], "O163": [-2.59, 0.92, 3.04], "O222": [1.78, 3.48, 1.33]}, "PBEsol's initial-state changes of the near atoms' lines, with no hole, eV": {"O228 1s": 0.5, "O189 1s": 0.48, "Si113 2p": 0.12, "Si157 2p": 0.18, "Si154 2p": 0.19, "O193 1s": -0.01, "O202 1s": 0.0, "Si118 2p": 0.0, "Si117 2p": 0.0, "O205 1s": 0.0, "O226 1s": 0.06, "O186 1s": 0.07, "O197 1s": 0.06, "O227 1s": 0.07, "O163 1s": -0.01, "O222 1s": 0.11}}], "agreement_of_the_functionals_on_the_changes": {"margin": 0.1, "all methods": {"on_each_atom's_sign": {"agree": 1, "disagree": 0, "too_close_to_tell": 1}, "on_each_pair's_order": {"agree": 0, "disagree": 0, "too_close_to_tell": 1}}, "r²SCAN against HSE06": {"on_each_atom's_sign": {"agree": 1, "disagree": 0, "too_close_to_tell": 1}, "on_each_pair's_order": {"agree": 0, "disagree": 0, "too_close_to_tell": 1}, "mean_difference": 0.01, "mean_absolute_difference_as_percent_of_the_mean_size": null, "mean_absolute_difference_in_changes_between_atoms_as_percent_of_their_mean_size": null}, "PBEsol against HSE06": {"on_each_atom's_sign": {"agree": 1, "disagree": 0, "too_close_to_tell": 1}, "on_each_pair's_order": {"agree": 0, "disagree": 0, "too_close_to_tell": 1}, "mean_difference": 0.005, "mean_absolute_difference_as_percent_of_the_mean_size": null, "mean_absolute_difference_in_changes_between_atoms_as_percent_of_their_mean_size": null}}, "median minutes for one hole on 32 CPUs, with each functional starting from the last one's orbitals": {"PBEsol": 3.0, "r²SCAN": 3.5, "HSE06": 12.6}, "run_times": ["single points of the ground state in VASP, in PBEsol, then r²SCAN, then HSE06, 2 runs (230 to 231 atoms): 1,434 to 2,430 s each on 32 vCPUs (AMD EPYC).", "single points with a core hole in VASP, in PBEsol, then r²SCAN, then HSE06, 12 runs (230 to 231 atoms): 803 to 1,592 s each on 32 vCPUs (AMD EPYC, Intel Xeon)."]}